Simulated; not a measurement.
{"formula": "MnCuGaAl", "space_group": "Pmmm", "property": "electric field gradients and quadrupole couplings", "method": {"name": "r²SCAN", "program": "dft", "known_error": "In our tests on 74 crystals, none a known magnet or with a U, 83 quadrupole couplings lay typically 10% from the measured ones, but small ones can be far off, and in four salts with nearly degenerate d orbitals Fe's Mössbauer splittings were mostly 1.6 to 3 times too large."}, "notes": ["The gradients are for atoms at rest. Vzz is the tensor's principal value of largest size. A coupling is the size of eQVzz/h, for the isotope's tabulated quadrupole moment Q (Stone, IAEA, INDC(NDS)-0833, 2021).", "The gradients are those of the magnetic state, whose order, uneven filling of the orbitals or slight distortion can give a site a gradient or an asymmetry that the structure's symmetry forbids. Where it makes a site's atoms differ, the largest is given. An NQR line leaves out the hyperfine field of that order, which would split it.", "The remaining notes are on the crystal's structure and ground state.", "r²SCAN can give a metal moments that are too large, or that the real one lacks, and can choose the wrong order."], "caution": "Some of these results are doubtful; see the notes after them.", "structure": {"cell": {"a": 3.605, "b": 3.818, "c": 3.885}, "sites": [["Mn", "1a", 0, 0, 0], ["Cu", "1g", 0, 0.5, 0.5], ["Ga", "1f", 0.5, 0.5, 0], ["Al", "1d", 0.5, 0, 0.5]], "relaxed_in": "r²SCAN", "starting_structure": "a calculated one from the Alexandria database"}, "values": {"sites": {"Mn": {"Vzz_1e21_V_per_m2": -0.95, "asymmetry": 0.21, "isotope": "55Mn", "quadrupole_coupling_size_MHz": 7.56, "highest_NQR_line_MHz": 2.25}, "Cu": {"Vzz_1e21_V_per_m2": 2.55, "asymmetry": 0.29, "Vzz_axis": "along a", "isotope": "63Cu", "quadrupole_coupling_size_MHz": 13.5, "highest_NQR_line_MHz": 6.87}, "Ga": {"Vzz_1e21_V_per_m2": 4.18, "asymmetry": 0.12, "isotope": "69Ga", "quadrupole_coupling_size_MHz": 17.3, "highest_NQR_line_MHz": 8.66}, "Al": {"Vzz_1e21_V_per_m2": 1.44, "asymmetry": 0.65, "isotope": "27Al", "quadrupole_coupling_size_MHz": 5.12, "highest_NQR_line_MHz": 1.44}}}, "ground_state": {"method": "r²SCAN", "program": "dft", "energy_above_hull_meV_per_atom": 18, "magnetic_order": "ferromagnetic"}, "notes_on_the_results": {"notes": ["By Löwdin's projections, Cu's d orbitals hold 9.70 electrons, and dxy + dx²−y² − (dxz + dyz)/2 − dz² is 0.00, with z along the axis of Vzz. These counts move charge from anions to cations, so they compare only between sites with like neighbours, and to about 0.03 electron. A positive imbalance makes Vzz more positive, but uneven p orbitals, which aren't counted, often outweigh it.", "At Mn, Ga and Al, a coarser mesh of k-points may change the gradient by up to a quarter, or by 0.04 × 10²¹ V/m² where it is small."]}, "run_times": {"this_property": ["r²SCAN single point with electric field gradients, 2 runs (4 atoms, spin-polarised): 64 s (7,200 k-points) and 2.2 min (18,480 k-points) on 16 vCPUs (AMD EPYC).", "r²SCAN single point (4 atoms, 3,744 k-points, spin-polarised): 38 s on 16 vCPUs (AMD EPYC).", "Together these used 62 vCPU-minutes."]}}